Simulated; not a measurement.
{"formula": "PbSe", "space_group": "Fm-3m", "property": "Raman spectrum", "method": {"name": "harmonic modes at Γ, from force constants by displacements in r²SCAN+rVV10, and Born charges by perturbation theory in r²SCAN", "program": "The DFT code, with our own scripts for the modes and their symmetries", "known_error": "In our tests on 40 insulators, half of 110 measured Raman lines were met within 1.4%, and nine in ten within 7%."}, "notes": ["The vibrations are calculated without spin–orbit coupling, which can shift them with such heavy atoms.", "The remaining notes are on the crystal's structure and ground state.", "Without spin–orbit coupling, the gap in r²SCAN+rVV10 of a compound of Pb, Bi or Po can be far wider than the real one, as it is in PbTe and Bi₂Te₃.", "With spin–orbit coupling a gap in r²SCAN+rVV10 is usually too narrow, so it needn't be nearer the real one than the gap without."], "structure": {"cell": {"a": 6.14}, "sites": [["Pb", "4a", 0, 0, 0], ["Se", "4b", 0.5, 0.5, 0.5]], "relaxed_in": "r²SCAN+rVV10", "starting_structure": "a measured one from the Crystallography Open Database"}, "values": {"lines_allowed_by_symmetry": 0, "strongest_line_cm-1": null, "strongest_line_percent_of_area": null, "strongest_line_efficiency_1e-9_per_cm_per_sr": 0, "total_efficiency_1e-9_per_cm_per_sr": 0, "lines": [], "optical_modes_by_where_symmetry_allows_them": {"infrared": "T1u"}, "mean_electronic_permittivity": 17.58}, "measured": ["Measured: electronic permittivity 22.9 (low temperature).", "Measured: electronic permittivity 24 (cubic)."], "ground_state": {"method": "r²SCAN+rVV10", "program": "dft", "energy_above_hull_meV_per_atom": 0, "magnetic_order": "none"}, "notes_on_the_results": {"notes": ["There is no first-order Raman line. Weaker scattering by pairs of phonons isn't calculated.", "A separate calculation of its harmonic spectrum, by frozen waves, found no imaginary mode at its own wavevectors.", "The remaining notes are on the crystal's structure and ground state.", "An estimate puts this formula's other structure higher. It rests on a stored DFT result in the DFT code's r²SCAN+rVV10."]}, "run_times": {"this_property": ["r²SCAN+rVV10 finite-difference Γ-point phonons with their ground state (2 atoms, 9×9×9 k-mesh): 13 s on 4 vCPUs (Intel Xeon).", "r²SCAN+rVV10 finite-difference Γ-point phonons with their ground state (2 atoms, 14×14×14 k-mesh): 38 s on 16 vCPUs (Intel Xeon).", "r²SCAN DFPT permittivity and Born charges with their ground state (2 atoms, 9×9×9 k-mesh, 12×12×12 k-mesh for the field's response in a reduced basis): 42 s on 4 vCPUs (Intel Xeon).", "Together these used 14 vCPU-minutes."]}}